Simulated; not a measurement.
{"formula": "Mo2N", "space_group": "Pbcn", "property": "orbital make-up of the electronic states", "method": {"name": "r²SCAN, with Löwdin's projections of the states", "program": "our DFT code", "known_error": "In our tests on 61 crystals, our DFT code and VASP agreed within 0.05 eV on a centre and 1 point on a share nine times in ten, but another choice of orbitals often changes a share by 10 to 60% of itself, and typically moves a centre by 0.1 eV, or by 0.3 for an early metal's d and 0.7 for a metal's p."}, "notes": ["Our DFT code projects the states on free atoms' orbitals, made orthogonal by Löwdin's method, and our own script averages over energy, so counts and shares are approximate.", "A shell's centre is the mean energy of the middle 80% of its filled states, over all its element's atoms, and its marks are the means around their 10% and 90% points. Its count includes its share of the bonds, so a formally empty shell has one too.", "What a shell has below the lowest energy that is counted, as in the 2s bands of N, O and F, is left out, so its count can be short.", "Energies are from the Fermi level, and states are counted down to −12 eV. A shell may have gaps between its marks, so its centre is a mean and needn't be a level. Weight in a distant band can pull a mark far out, and the centre too.", "Densities of states are of both spins, and are converged to about 5%, except beside narrow peaks and in dips. Those at the Fermi level are averaged over about 0.1 eV, so beside a steep edge they take in its tail.", "The rest of the states lies in shells that aren't named, such as most elements' outer s, or in no orbital, as between the atoms. Most metals' empty p shells aren't projected on, so their neighbours' counts and shares take in part of that weight."], "caution": "The crystal's structure or ground state is in some doubt; see the notes after the results.", "structure": {"cell": {"a": 4.871, "b": 5.965, "c": 5.027}, "sites": [["Mo", "8d", 0.2459, 0.1358, 0.0951], ["N", "4c", 0, 0.3819, 0.25]], "relaxed_in": "r²SCAN", "starting_structure": "a calculated one from the Alexandria database"}, "values": {"filled_shells": {"Mo 4d": {"electrons_per_atom": 4.9, "centre_eV": -3.2, "lower_mark_eV": -7.4, "upper_mark_eV": -0.5}, "N 2p": {"electrons_per_atom": 4.0, "centre_eV": -6.98, "lower_mark_eV": -8.4, "upper_mark_eV": -4.1}}, "states_at_the_fermi_level_per_eV_per_atom": 0.62, "mean_states_per_eV_per_atom_in_ranges_from_the_fermi_level": {"−1.5 to 0 eV": 0.56, "−0.3 to 0 eV": 0.79, "0 to 0.3 eV": 0.57, "0 to 1.5 eV": 0.71}, "shares_at_the_fermi_level_percent": {"Mo 4d": 91, "N 2p": 5, "the rest": 3}, "states_at_the_fermi_level_per_eV_per_atom_of_its_element": {"Mo 4d": 0.85, "N 2p": 0.099}}, "ground_state": {"method": "r²SCAN", "program": "our DFT code", "energy_above_hull_meV_per_atom": 45, "magnetic_order": "none"}, "notes_on_the_results": {"notes": ["Within 1.5 eV of the Fermi level the density of states, per eV and atom and averaged over about 0.1 eV, is highest (0.88) at the upper end of that range. Within 1.5 eV of the Fermi level it is lowest (0.39) at −0.65 eV.", "The remaining notes are on the crystal's structure and ground state.", "Another structure of this formula, one built by analogy with a form of Tc₂N, in space group P6_3/mmc, lies 26 meV per atom below the crystal."]}, "run_times": {"this_property": ["Our DFT code, r²SCAN single point with density of states (12 atoms, 294 k-points, 2,002-point k-mesh for the density of states): 15 s on 16 vCPUs (AMD EPYC)."]}}